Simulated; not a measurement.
{"formula": "RbCo2SbBr8", "space_group": "R-3", "property": "refractive index and optical absorption", "method": {"name": "r²SCAN+U+rVV10 by independent particles, moved to HSE06's gap, without excitons, local fields, phonons or spin–orbit coupling", "program": "dft", "known_error": "We have no test on magnets, and in our tests on 54 other crystals with direct gaps over 1.2 eV, it missed the refractive index measured below the gap by 3% on average."}, "notes": ["In a magnet one shift for all transitions is crude, and those within an ion's own shell, which colour many such crystals, are missing. If p, d or f levels of Sb form a band edge, spin–orbit coupling mixes them, which can brighten a weak or forbidden transition, though not one that parity forbids.", "Spin–orbit coupling, which is left out, narrows the band gap by an estimated 0.10 eV, and may move the onsets by as much.", "The onsets share the error of HSE06's gap. In our tests on 44 magnetic insulators of 3d metals, HSE06 missed the measured gap, mostly an edge of absorption, by 0.7 eV on average, and was usually too wide.", "Coordinates of k are in the reciprocal axes of the conventional cell.", "The remaining notes are on the crystal's structure and ground state.", "In our tests on five chlorides and bromides, the gap in r²SCAN with a U was up to 1.5 eV too narrow.", "r²SCAN+U+rVV10 can choose the wrong magnetic order, or give one to a crystal that really has none."], "values": {"refractive_index_at_long_wavelengths": 2.07, "electronic_permittivity": 4.27, "refractive_index_at_589_nm": 2.18, "refractive_index_at_589_nm_by_polarisation": {"across c": 2.17, "along c": 2.2}, "birefringence_at_long_wavelengths": 0.019, "birefringence_at_589_nm": 0.027, "abbe_number": 12, "onset_of_direct_absorption_at_1_per_μm_eV": 3.3, "onset_above_band_gap_eV": 0.04, "onset_of_direct_absorption_at_10_per_μm_eV": 3.47, "direct_absorption_at_589_nm_per_μm": 0, "efficiency_of_an_ideal_solar_cell_0.5_μm_thick_by_direct_absorption_percent": 2.2}, "structure": {"cell": {"a": 6.714, "c": 28.743}, "sites": [["Rb", "3a", 0, 0, 0], ["Co", "6c", 0, 0, 0.2498], ["Sb", "3b", 0, 0, 0.5], ["Br", "6c", 0, 0, 0.3312], ["Br", "18f", -0.002, 0.3132, 0.8899]], "relaxed_in": "r²SCAN+U+rVV10 (U = 2.3 eV on Co)", "starting_structure": "a calculated one from the Alexandria database"}, "ground_state": {"method": "r²SCAN+U+rVV10", "program": "dft", "energy_above_hull_meV_per_atom": 70, "magnetic_order": "antiferromagnetic"}, "notes_on_the_results": {"notes": ["Every transition is moved up by 0.82 eV, which makes the least direct gap 3.30 eV, as in HSE06. The band gap in HSE06 is 3.26 eV, and without phonons nothing is absorbed between the two.", "The transition across r²SCAN+U+rVV10's least direct gap, at a point near k = (0.34, 0.32, 0.27), is weak: its Kane energy 2|p|²/m is 0.01 eV, as a mean over polarisations (0.00 across c and 0.03 along c). The first transition at that point whose mean Kane energy is 1 eV or more lies 1.16 eV higher.", "The polarisations' onsets lie close together: their spread, from where one reaches 1 per μm to where all do, is 0.01 eV.", "Up to 10 eV, the mean ε₂, smoothed by 0.1 eV, has peaks of 3.3 at 3.8 eV, 5.6 at 4.4 eV and 4.0 at 5.9 eV."]}, "run_times": {"this_property": ["HSE06 single point with band energies (12 atoms, 25 k-points, bands at 6 k-points, spin-polarised): 81 s on 16 vCPUs (Intel Xeon).", "r²SCAN+U+rVV10 single point with independent-particle optics (12 atoms, 108 k-points, 133 bands, k·p interpolation between the k-points, spin-polarised): 60 s on 16 vCPUs (Intel Xeon).", "r²SCAN+U+rVV10 single point with independent-particle optics (12 atoms, 108 k-points, 1 k-point for the optics, 34 empty bands, spin-polarised): 63 s on 16 vCPUs (Intel Xeon).", "Together these used 54 vCPU-minutes."]}}